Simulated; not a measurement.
{"formula": "InGa3As4", "space_group": "P-43m", "property": "point defect", "of": {"defect": "interstitial Ga"}, "method": {"name": "HSE06 supercell at one k-point, with the atoms held where r²SCAN+rVV10 left them after a search in PBEsol, and corrected for its size", "program": "VASP 6.6.1, with our DFT code for the band gap and the permittivities, our DFT code for the step to the valence-band top, and pydefect 0.10.1 for the correction", "known_error": "This sort of defect wasn't checked systematically, but donors' levels deeper than 0.1 eV were 0.3 eV from measured ones on average, and anion vacancies' 0.5 eV. Any check of this hybrid's levels against measurement, here or in the notes, used r²SCAN's step from the supercell's highest filled level to the valence-band top. None was repeated with the hybrid's own step, which is used here. That step is calculated in our DFT code, and is taken to be the same in VASP."}, "notes": ["Charges from +3 to +1 were calculated, in a supercell of 48 atoms whose images lie 10.0 Å apart. There, at one mean-value k-point, away from Γ, VASP relaxed six defect structures with PBEsol, and then, with r²SCAN+rVV10, the best at each charge that the defect held. A relaxation stops, often at its first step in the second functional, once it is predicted to gain under 4 meV more in the first or 8 meV in the second, and that gain is counted. One that runs out of steps may have up to 50 meV left. The size correction (after Kumagai and Oba) uses a static permittivity of 14.3.", "Each charge's spin was chosen in PBEsol, at a k-point that splits degenerate levels, so a higher one may be the true one. Only its likeliest places were calculated, so a lower one may have been missed. Only the nearest neighbours are listed, so longer bonds may be left out."], "caution": "Some of these results are doubtful; see the notes after them.", "values": {"host_band_gap_eV": 1.0, "stable_charges": null, "transition_levels": [{"charges": "+3/+2", "above_valence_band_eV": null, "below_conduction_band_eV": null}, {"charges": "+2/+1", "above_valence_band_eV": null, "below_conduction_band_eV": null}, {"charges": "+1/0", "above_valence_band_eV": 1.0, "below_conduction_band_eV": 0.0, "kind": "shallow donor"}]}, "structure": {"cell": {"a": 5.757}, "sites": [["In", "1a", 0, 0, 0], ["Ga", "3c", 0, 0.5, 0.5], ["As", "4e", 0.2596, 0.2596, 0.2596]], "relaxed_in": "r²SCAN+rVV10", "starting_structure": "an ordered model of a disordered alloy, made by putting other elements into a structure from the Materials Project or the Crystallography Open Database and relaxing it with the learned potential PET-OMat"}, "ground_state": {"method": "r²SCAN+rVV10", "program": "our DFT code", "energy_above_hull_meV_per_atom": 20, "magnetic_order": "none"}, "notes_on_the_results": {"notes": ["VASP then ran HSE06 on three of the defect's structures and on the perfect cell, with the atoms held. Those are the states that were stable in r²SCAN or might become so, and the hybrid hasn't tested any other charge. The valence-band top is the perfect cell's highest level, moved by HSE06's own step from its k-point to the true top, and the gap of 1.0 eV is HSE06's by our DFT code. The step from the perfect cell's highest filled level to the valence-band top is 0.69 eV, by two HSE06 runs in our DFT code on r²SCAN+rVV10's structures: the perfect supercell at its one k-point, and the crystal's own cell on a k-mesh. Having only one k-point shifts that level, usually downwards through the exact exchange, and counting the step from it cancels that error.", "The level (+1/0) is shallow: no supercell had that charge, and a hydrogen-like model with a calculated band mass of 0.068 free-electron masses binds it by under 0.01 eV.", "At a charge of +3, it has 4 As at 2.45 Å. At a charge of +2, with one unpaired electron and 33% of the atoms' spin on one Ga, it has 4 As at 2.58 Å, 4 Ga at 2.96 to 2.99 Å and 2 In at 3.02 Å. At a charge of +1, it has 4 As at 2.64 Å, 4 Ga at 2.93 to 2.97 Å and 2 In at 2.99 Å.", "No run was made at a charge of 0, so a deeper state there isn't ruled out. No run was made at a negative charge, since the search stops where PBEsol shows no level of the defect's own for more electrons, so such a state isn't ruled out.", "A shallow level's depth isn't the hybrid's own, since the model takes its mass and permittivity from the study in r²SCAN. The charge +2 is stable by only 0.03 eV, which is within this method's error, so it may not be stable at all.", "At some charges this Ga may be lower in a void between cations, since the search didn't start it in every void. So the values that this is likeliest to change aren't given, and the others are for the structures that were found.", "The remaining notes are on the crystal's structure and ground state.", "At its size, the gap in r²SCAN+rVV10 is typically 20 to 40% too narrow, by our tests, and can be under half the real one."]}, "run_times": {"this_property": ["Our DFT code, r²SCAN single point, 2 runs (8 atoms): 5 s (54 k-points) and 7 s (256 k-points) on 4 vCPUs (AMD EPYC).", "Our DFT code, r²SCAN single point with band energies, 3 runs (8 atoms): from 5 s (128 k-points, bands at 2 k-points) to 11 s (128 k-points, bands at 48 k-points) on 4 vCPUs (AMD EPYC), summing to 21 s.", "Our DFT code, HSE06 single point with band energies (8 atoms, 5×5×5 k-mesh, bands at 1 k-point): 36 s on 16 vCPUs (AMD EPYC).", "Our DFT code, r²SCAN DFPT Γ-point phonons, permittivity and Born charges with their ground state (8 atoms, 256 k-points, 256-point k-mesh for the density and further k-points of its own for the field's response): 33 s on 16 vCPUs (AMD EPYC).", "pydefect, finite-size charge corrections, 12 runs: 2 to 3 s each on 4 vCPUs (AMD EPYC), summing to 26 s.", "Our DFT code, HSE06 single point of the perfect supercell for the step to the valence-band top (48 atoms, 1 k-point): 16 s on 16 vCPUs (Intel Xeon).", "Our DFT code, HSE06 single point with band edges for the step to the valence-band top (8 atoms, 125 k-points): 12 s on 16 vCPUs (Intel Xeon).", "Its runs, timed or not, include those on the perfect crystal, and the semilocal search for the defect's structures."]}}